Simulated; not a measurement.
{"formula": "Y2GeP", "space_group": "Cmcm", "property": "Bader charges", "method": {"name": "r²SCAN, with Bader's analysis of the density", "program": "our DFT code", "known_error": "In our tests on over 100 crystals, our DFT code's and VASP's mean charges of an element differed by 0.01 e in the median, and by about 0.3 e at most, in perchlorates, where our DFT code's match a calculation with all the electrons."}, "notes": ["Sites are numbered by element in the order of the structure's list, and are given only where an element's atoms differ by 0.05 e or more.", "A Bader charge is not an oxidation state: in a salt it's usually smaller, and in an alloy it also counts how the atoms share the space.", "Our own script averages the atoms' charges, and gives any maximum of the density on a bond between two like atoms of a non-metal or metalloid to those atoms.", "Electrons between the atoms, as in an electride, count as an atom's unless the density has a maximum there."], "values": {"mean_charges_e": {"Y": 1.71, "Ge": -1.44, "P": -1.97}, "charges_of_unlike_sites_e": {"Y1": 1.61, "Y2": 1.8}, "mean_basin_volumes_Å3": {"Y": 16.0, "Ge": 28.3, "P": 31.6}}, "structure": {"cell": {"a": 4.158, "b": 22.266, "c": 3.972}, "sites": [["Y", "4c", 0, 0.0664, 0.25], ["Y", "4c", 0, 0.3125, 0.25], ["Ge", "4c", 0, 0.4581, 0.25], ["P", "4c", 0, 0.1879, 0.25]], "relaxed_in": "r²SCAN", "starting_structure": "a calculated one from the Alexandria database"}, "ground_state": {"method": "r²SCAN", "program": "our DFT code", "energy_above_hull_meV_per_atom": 8, "magnetic_order": "none"}, "run_times": {"this_property": ["Our DFT code, r²SCAN single point with Bader charges (8 atoms, 528 k-points): 24 s on 4 vCPUs (AMD EPYC)."]}}